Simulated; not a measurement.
{"material": "amorphous Ge₂₅Se₇₅", "nominal_atomic_percent": {"Ge": 25.0, "Se": 75.0}, "how_its_cells_were_made": "A learned potential (a NEP) cooled 6 melts of about 100 atoms (starting temperature 1200 K) at 0.7 K/ps, under 0.3 GPa, and another, PET-MAD, annealed them. VASP, in r²SCAN+rVV10 without spin, then relaxed each glass's atoms and volume at 0 K. The melts were cooled under a load, which was chosen to bring six trial glasses near their measured densities. So fast a quench leaves more disorder than a real glass has, and the composition may really crystallise or unmix.", "cell": "Number 1 of 6. One cell's values scatter about the glass's.", "atoms_in_the_cell": {"Ge": 25, "Se": 75}, "structure": {"method": "A learned potential's quench, last relaxed in r²SCAN+rVV10 by our DFT code.", "cubic_cell_side_angstrom": 14.521, "positions_angstrom": {"Ge": [[1.11, 7.49, 0.31], [13.24, 12.93, 11.3], [3.57, 12.07, 13.93], [11.28, 1.11, 12.73], [4.37, 1.95, 3.92], [0.9, 12.27, 2.18], [12.75, 14.23, 7.91], [8.52, 12.77, 4.93], [7.59, 11.39, 8.25], [4.38, 1.92, 11.14], [2.56, 4.69, 2.28], [1.27, 9.19, 7.17], [11.77, 4.25, 11.33], [5.23, 11.1, 10.66], [4.43, 1.83, 7.71], [0.12, 14.11, 4.62], [0.27, 9.65, 10.38], [13.45, 4.03, 2.59], [4.69, 0.89, 0.0], [6.97, 6.81, 4.51], [6.16, 5.78, 1.59], [7.98, 8.89, 10.99], [12.98, 6.22, 13.98], [9.51, 9.27, 4.01], [12.68, 2.39, 5.51]], "Se": [[2.11, 12.88, 4.22], [6.46, 5.82, 12.46], [7.17, 3.1, 5.99], [3.2, 11.88, 11.59], [4.51, 9.98, 8.66], [8.03, 6.47, 10.9], [0.69, 5.63, 13.38], [12.5, 4.68, 6.06], [14.2, 10.98, 12.27], [5.66, 11.11, 6.92], [10.68, 9.97, 0.81], [8.94, 10.82, 14.02], [1.69, 13.32, 0.14], [12.74, 8.48, 10.58], [6.61, 1.36, 11.81], [0.44, 10.08, 2.21], [13.54, 12.76, 6.24], [2.22, 8.29, 10.6], [5.62, 6.88, 6.47], [6.98, 12.63, 10.18], [0.73, 11.04, 8.52], [13.45, 8.4, 0.28], [6.83, 1.73, 7.8], [6.47, 2.37, 13.91], [11.16, 1.23, 6.94], [11.11, 6.19, 12.51], [10.13, 2.02, 0.08], [7.5, 4.77, 3.29], [0.61, 14.15, 10.59], [13.68, 13.91, 2.47], [8.4, 9.2, 8.68], [4.48, 4.15, 10.21], [3.48, 7.07, 5.53], [3.51, 0.68, 2.11], [2.96, 1.53, 13.0], [12.05, 9.0, 6.48], [9.05, 7.47, 5.48], [6.87, 1.51, 4.03], [3.74, 4.19, 4.32], [5.97, 9.4, 12.12], [8.62, 0.3, 0.64], [11.31, 10.55, 4.85], [10.17, 1.09, 10.62], [3.98, 10.04, 0.59], [0.93, 3.06, 1.7], [3.55, 0.71, 5.8], [9.89, 8.12, 1.97], [9.62, 3.37, 10.77], [11.88, 4.87, 1.06], [2.99, 8.46, 13.71], [10.28, 13.97, 3.9], [2.94, 9.34, 5.41], [14.03, 5.46, 4.43], [1.66, 7.27, 8.55], [1.74, 6.89, 2.57], [0.44, 1.75, 5.55], [13.34, 4.89, 9.67], [9.96, 13.21, 1.7], [9.26, 12.68, 7.19], [4.3, 4.63, 0.62], [9.75, 10.19, 11.92], [3.8, 0.37, 9.45], [11.73, 12.7, 9.46], [14.14, 1.17, 9.14], [11.97, 2.29, 3.26], [3.41, 3.91, 8.14], [14.17, 8.61, 5.54], [12.29, 6.86, 8.95], [5.61, 13.21, 14.29], [12.08, 13.5, 13.31], [5.85, 7.88, 2.7], [7.81, 5.67, 14.43], [6.4, 13.96, 5.02], [13.06, 2.67, 12.53], [7.72, 10.85, 3.78]]}}, "density": {"method": "The volume that VASP's r²SCAN+rVV10 gave after the learned potential's quench.", "known_error": "It was about 4% under the measured density in 32 chalcogenide glasses and films.", "g_per_cm3": 4.2}, "thermal_conductivity": {"method": "Calculated by the harmonic theory of Allen and Feldman, in r²SCAN+rVV10 without spin, by our plane-wave PAW DFT code. That relaxed the cell's atoms again at its volume, to 0.003 eV/Å, and found its force constants by perturbation theory, at 300 eV and Γ. They were interpolated to 4×4×4 wavevectors, with the long-ranged forces of the Born charges. A mode's diffusivity sums its couplings to the others by the heat flux, and we gave that sum's delta function a Gaussian's standard deviation of 0.4 meV, which is four spacings of the lower half of the modes. The modes have Bose–Einstein statistics, and the structure is frozen at every temperature. Anharmonicity, the long free paths of sound waves, any electrons' heat and a film's interfaces are left out.", "known_error": "It usually reads low, and it failed its check on changes. For about 35 chalcogenide glasses and films at room temperature, it gave a median of about 0.75 of the measured value, and 0.6 to 1.15 for eight in ten. Most bulk selenides read about 0.7, as did Ge₂Sb₂Te₅, the best-measured film, while one laboratory's films and two Te-rich glasses mostly read high. It followed the changes among bulk Ge–Ga–Se glasses, but among like tellurides it did worse than assuming none. Other temperatures are unchecked, and many such glasses soften or crystallise below 600 K.", "at_300_k_w_per_m_k": 0.151, "along_x_y_and_z_at_300_k_w_per_m_k": [0.121, 0.153, 0.178], "by_temperature_w_per_m_k": {"100 K": 0.134, "150 K": 0.143, "200 K": 0.147, "250 K": 0.149, "300 K": 0.151, "400 K": 0.152, "500 K": 0.153, "600 K": 0.153}}, "dielectric_response": {"method": "Perturbation theory in r²SCAN+rVV10 by our DFT code, on one shifted k-point, with the ions' part from the harmonic modes at Γ. One soft mode can dominate that part in a cell.", "known_error": "These weren't checked against measurements, and defect levels in a quenched cell's gap can inflate them. In 99 chalcogenide cells the electronic constant was a median 6% above that of a method in VASP, and the static one 9%.", "electronic_dielectric_constant": 6.62, "static_dielectric_constant": 9.02, "mean_born_charges_e": {"Ge": 2.43, "Se": -0.81}}, "run_times": ["r²SCAN+rVV10 relaxation, perturbation theory with a field and Allen–Feldman sums in our DFT code (100 atoms): 1,298 s on 16 vCPUs (AMD EPYC)."]}